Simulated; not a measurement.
{"material": "amorphous SiO₂/largely crystalline HfO₂ with an oxide layer of Ga, at 10.9×10¹⁴ cations/cm²", "family": "thinner and thicker dipole layers between amorphous silica and largely crystalline hafnia", "design": {"dopant": "Ga", "codopant": null, "share": 50, "cations": 12}, "added_cations_1e14_per_cm2": {"Ga": 10.88}, "method": "Learned potentials made this structure. NEP89 quenched the two films, and PET-MAD relaxed them, and then, with every mass set to 25 u, melted the middle of the stack at 5000 K, held it at 3200 K for 4.5 ps, cooled it to 1400 K in 9 ps and then to 100 K, and relaxed it. r²SCAN at 500 eV (PAW, Γ point, dipole correction) then relaxed it for up to 12 steps, towards 0.12 eV/Å. Atoms tagged 0 stayed where the potentials put them, and those tagged 2 moved as one body. The undoped stacks' and crystalline oxides' values were calculated beforehand in the DFT code, with the same PAW files. A threshold shift is the vacuum step of a blank, which is the same stack with a layer of HfO₂, less this stack's. The blank's layer has as many cations as this one. What HSE06 adds to the blank is taken from a blank with eight. No cell was tested for whether bonds still join the silica to the hafnia.", "check_against_measurements": "At this dose the method failed its check. With La, Al and Y, mean shifts from the blank were 0.37 V off, where predicting no shift gives 0.29, though the three came out in the measured order. From the stack with no layer, which wasn't the check's zero, they were 0.20 V off. The measured values were interpolated or scaled from other doses, and the other elements and quantities are unchecked at this one. No measured shift was compared for Ga.", "limits": "There is no silicon channel, gate metal or fixed charge, and the layer was put at the interface by hand. The potentials have no explicit long-range electrostatics. PET-MAD's energies favour large dipoles more than r²SCAN's do, so it probably exaggerates differences between layers. The slab's free faces can set its gap. The melt's height is fixed by an assumed volume for each oxide, which the added thickness mostly repeats.", "note": "This is one small glass. Its step scatters from glass to glass by 0.6 to 1.2 V, depending on the layer, so only the mean of many is a prediction. A state's shares are as the DFT code divides it among the atoms, and another division would give other shares.", "zero_of_the_shifts": "The blank only adds HfO₂ to HfO₂, which should shift nothing, yet its vacuum step lies 0.41 ± 0.05 V from that of the stack with no layer, for an unknown cause. So the zero of these shifts is unsure by about that much, and those from the blank were mostly more negative than the measured ones.", "threshold_shift_of_all_cells_V": {"mean": 0.132, "standard_error": 0.076, "cells": 128, "mean_from_the_stack_with_no_layer": 0.542}, "r2SCAN": {"vacuum_step_hafnia_less_silica_eV": -2.755, "slab_gap_eV": 3.495, "highest_filled_state_shares": {"O": 0.95, "Si": 0.02, "Hf": 0.0, "Ga": 0.02}, "lowest_empty_state_shares": {"O": 0.47, "Si": 0.01, "Hf": 0.41, "Ga": 0.11}, "threshold_shift_V": 1.012, "largest_force_left_eV_per_angstrom": 0.112, "dopants": {"Ga": {"effective_coordination_number": 4.16, "oxygen_bond_angstrom": 1.871, "share_of_its_oxygens_on_Si": 0.33, "share_of_its_oxygens_on_Hf": 0.67}}, "Si_O_Si_bridges": 37, "oxygens_on_one_Si": 22, "O_O_bonds": 0}, "structure_from_the_learned_potentials": {"cell_angstrom": [10.5, 10.5, 30.0], "elements": "O O O O Si O O Si Si Si O O Si O O O O Si Si O O O O O Si Si O Si O O O O O Si Si Si O Si Si Si Si O O O O O O Si O O O O O O O O O O Si Si Si O O Si O O Si O O O Si O O O O O Hf O O Hf O O O O Hf O O O O O O O Hf O Hf O Hf O O Hf O O Hf Hf Hf Hf O Hf Hf O O Hf O O Hf O O O O O O Hf Hf O Hf O O O O O Hf Hf Hf O O Hf O Hf O O Hf O O O O O O O O Ga O Ga O O O Ga Ga O Ga O Ga Ga Ga Ga O O O Ga Ga O O O O Ga", "tags": "101101000001100010010001011001010111111110001101100101011110111010010001211112222122122111112211122211121112211212122121211121121212222212211222111111111111111111111111111111", "positions_angstrom": [[2.173, 6.544, 10.648], [8.428, 9.501, 7.628], [1.196, 2.707, 9.848], [5.38, 7.12, 14.286], [6.46, 1.243, 6.151], [8.629, 7.807, 12.34], [7.334, 5.438, 5.868], [0.918, 10.482, 6.665], [5.293, 10.36, 8.396], [8.407, 6.592, 6.327], [3.147, 2.494, 6.234], [9.7, 2.418, 11.39], [7.278, 8.097, 11.515], [2.041, 4.934, 6.204], [6.105, 4.55, 8.118], [6.341, 0.931, 7.744], [5.243, 0.134, 9.987], [0.314, 2.493, 8.478], [7.405, 8.448, 8.323], [1.857, 9.738, 10.473], [0.814, 1.424, 7.388], [8.409, 8.034, 5.496], [5.873, 8.886, 7.935], [4.714, 5.249, 10.27], [0.693, 5.272, 7.072], [2.441, 9.142, 17.177], [5.676, 1.611, 12.295], [3.574, 0.929, 6.28], [9.287, 2.164, 8.871], [5.328, 2.736, 9.892], [3.861, 0.274, 7.755], [3.182, 8.508, 12.484], [2.281, 0.068, 5.767], [0.553, 9.367, 9.526], [9.505, 7.836, 19.573], [0.452, 3.454, 11.125], [3.883, 5.775, 12.643], [0.8, 6.36, 9.871], [9.086, 1.365, 10.265], [8.907, 3.82, 15.16], [2.067, 9.754, 12.105], [7.872, 6.982, 7.819], [10.147, 10.115, 5.717], [5.003, 0.852, 5.481], [6.38, 9.249, 12.217], [0.042, 7.84, 9.896], [0.218, 3.897, 7.737], [5.929, 1.443, 10.715], [4.705, 9.565, 14.739], [9.927, 5.966, 6.301], [1.153, 6.205, 8.3], [6.243, 6.816, 11.587], [7.592, 0.254, 5.491], [0.638, 9.476, 12.781], [3.555, 4.084, 8.245], [7.531, 1.189, 10.542], [3.936, 8.571, 17.347], [8.051, 2.886, 14.158], [1.253, 3.637, 14.161], [6.264, 4.364, 6.486], [5.285, 5.542, 11.737], [9.915, 10.459, 10.024], [0.102, 5.002, 10.59], [4.898, 4.13, 9.158], [1.483, 2.36, 15.18], [6.743, 2.852, 6.036], [3.355, 4.049, 6.619], [2.255, 4.789, 14.713], [0.94, 9.397, 7.869], [4.732, 4.597, 5.931], [8.635, 9.6, 6.018], [7.541, 8.443, 9.94], [4.491, 9.569, 22.703], [7.686, 1.545, 18.623], [0.067, 0.426, 17.376], [2.953, 4.272, 20.75], [4.401, 0.701, 19.234], [7.26, 0.823, 24.463], [1.962, 9.567, 22.497], [0.72, 2.569, 24.085], [7.26, 7.825, 24.475], [0.62, 4.876, 19.869], [7.26, 4.318, 24.469], [4.816, 4.323, 24.512], [6.086, 2.884, 13.766], [4.816, 7.817, 24.514], [4.495, 2.571, 22.698], [8.605, 8.086, 20.908], [3.205, 0.623, 20.827], [1.277, 8.055, 17.152], [9.02, 6.476, 18.92], [8.462, 0.537, 20.864], [5.965, 2.57, 24.092], [9.738, 9.569, 22.706], [1.081, 6.573, 15.673], [3.093, 6.953, 15.502], [1.259, 2.915, 20.345], [4.818, 0.822, 24.514], [7.211, 6.078, 22.514], [5.963, 9.569, 24.095], [2.289, 10.224, 15.923], [9.971, 2.761, 19.288], [6.986, 9.531, 20.45], [0.715, 6.07, 24.088], [9.513, 0.808, 19.178], [1.741, 1.494, 16.944], [5.448, 9.454, 19.099], [3.377, 7.82, 22.983], [5.959, 6.07, 24.095], [0.612, 0.778, 20.449], [3.696, 6.21, 19.144], [8.624, 7.821, 22.996], [3.833, 1.304, 17.279], [7.21, 9.571, 22.51], [2.088, 6.208, 20.363], [4.494, 6.072, 22.695], [10.072, 4.323, 24.516], [8.108, 10.476, 16.162], [2.013, 7.823, 24.461], [0.601, 7.874, 20.009], [9.74, 6.073, 22.702], [9.555, 4.595, 18.358], [1.796, 9.621, 20.478], [10.004, 8.156, 15.288], [3.38, 4.321, 22.98], [5.054, 2.568, 19.292], [6.319, 7.396, 20.08], [1.966, 2.572, 22.497], [5.754, 4.507, 20.524], [2.013, 4.317, 24.454], [6.862, 2.715, 20.251], [3.382, 0.82, 22.98], [8.628, 4.322, 22.995], [10.073, 0.821, 24.514], [9.742, 2.573, 22.702], [0.718, 9.567, 24.087], [3.028, 7.993, 20.884], [8.63, 0.821, 22.992], [2.013, 0.818, 24.451], [6.469, 2.676, 16.207], [6.437, 5.023, 16.751], [1.964, 6.076, 22.501], [10.071, 7.818, 24.519], [7.215, 2.576, 22.508], [10.286, 4.286, 14.456], [5.982, 0.798, 20.661], [5.848, 6.935, 17.134], [9.244, 2.991, 16.574], [8.286, 4.331, 20.864], [2.346, 6.819, 12.375], [1.319, 3.473, 12.528], [7.079, 5.788, 20.598], [9.094, 9.175, 18.677], [6.03, 4.333, 12.451], [2.067, 2.559, 18.636], [4.776, 7.952, 15.816], [4.325, 4.348, 19.324], [8.096, 5.134, 15.659], [3.52, 0.437, 14.461], [7.454, 4.36, 18.356], [3.996, 5.632, 14.513], [10.058, 8.151, 13.352], [7.871, 1.663, 16.744], [4.64, 2.731, 16.446], [2.399, 10.073, 18.558], [0.306, 5.337, 17.008], [5.263, 4.45, 15.052], [9.566, 9.492, 16.492], [5.001, 7.575, 18.726], [4.535, 4.298, 17.461], [4.323, 2.066, 14.714], [2.769, 0.513, 12.817], [0.913, 6.817, 13.544], [5.022, 8.597, 13.166]]}, "structure_after_r2SCAN": {"cell_angstrom": [10.5, 10.5, 30.0], "elements": "O O O O Si O O Si Si Si O O Si O O O O Si Si O O O O O Si Si O Si O O O O O Si Si Si O Si Si Si Si O O O O O O Si O O O O O O O O O O Si Si Si O O Si O O Si O O O Si O O O O O Hf O O Hf O O O O Hf O O O O O O O Hf O Hf O Hf O O Hf O O Hf Hf Hf Hf O Hf Hf O O Hf O O Hf O O O O O O Hf Hf O Hf O O O O O Hf Hf Hf O O Hf O Hf O O Hf O O O O O O O O Ga O Ga O O O Ga Ga O Ga O Ga Ga Ga Ga O O O Ga Ga O O O O Ga", "tags": "101101000001100010010001011001010111111110001101100101011110111010010001211112222122122111112211122211121112211212122121211121121212222212211222111111111111111111111111111111", "positions_angstrom": [[2.151, 6.6, 10.597], [8.428, 9.501, 7.628], [1.201, 2.741, 9.837], [5.342, 7.337, 14.187], [6.46, 1.243, 6.151], [8.596, 7.865, 12.322], [7.334, 5.438, 5.868], [0.918, 10.482, 6.665], [5.293, 10.36, 8.396], [8.407, 6.592, 6.327], [3.147, 2.494, 6.234], [9.713, 2.46, 11.38], [7.27, 8.203, 11.481], [2.041, 4.934, 6.204], [6.105, 4.55, 8.118], [6.341, 0.931, 7.744], [5.241, 0.157, 9.988], [0.314, 2.493, 8.478], [7.405, 8.448, 8.323], [1.861, 9.79, 10.38], [0.814, 1.424, 7.388], [8.409, 8.034, 5.496], [5.873, 8.886, 7.935], [4.702, 5.314, 10.206], [0.693, 5.272, 7.072], [2.373, 9.418, 16.994], [5.68, 1.675, 12.29], [3.574, 0.929, 6.28], [9.287, 2.164, 8.871], [5.323, 2.76, 9.911], [3.861, 0.274, 7.755], [3.178, 8.668, 12.397], [2.281, 0.068, 5.767], [0.528, 9.394, 9.494], [9.361, 8.152, 19.359], [0.431, 3.524, 11.068], [3.856, 5.924, 12.554], [0.767, 6.4, 9.843], [9.088, 1.388, 10.271], [8.857, 4.076, 15.013], [2.066, 9.908, 11.994], [7.872, 6.982, 7.819], [10.147, 10.115, 5.717], [5.003, 0.852, 5.481], [6.435, 9.403, 12.174], [0.013, 7.877, 9.893], [0.218, 3.897, 7.737], [5.933, 1.464, 10.708], [4.685, 9.817, 14.594], [9.927, 5.966, 6.301], [1.153, 6.205, 8.3], [6.166, 6.983, 11.53], [7.592, 0.254, 5.491], [0.645, 9.664, 12.703], [3.555, 4.084, 8.245], [7.534, 1.223, 10.556], [3.867, 8.867, 17.18], [8.023, 3.086, 14.057], [1.201, 3.886, 14.043], [6.264, 4.364, 6.486], [5.251, 5.678, 11.654], [9.902, 10.476, 10.037], [0.048, 5.054, 10.538], [4.898, 4.13, 9.158], [1.392, 2.604, 15.044], [6.743, 2.852, 6.036], [3.355, 4.049, 6.619], [2.201, 5.024, 14.621], [0.94, 9.397, 7.869], [4.732, 4.597, 5.931], [8.635, 9.6, 6.018], [7.574, 8.504, 9.923], [4.345, 9.914, 22.48], [7.553, 1.801, 18.399], [-0.024, 0.684, 17.187], [2.821, 4.61, 20.54], [4.287, 1.045, 19.046], [7.114, 1.168, 24.239], [1.816, 9.912, 22.273], [0.574, 2.914, 23.862], [7.114, 8.17, 24.251], [0.487, 5.182, 19.682], [7.114, 4.663, 24.246], [4.671, 4.668, 24.288], [6.052, 3.052, 13.66], [4.671, 8.162, 24.29], [4.35, 2.916, 22.474], [8.477, 8.421, 20.698], [3.061, 0.955, 20.62], [1.228, 8.318, 17.017], [8.864, 6.78, 18.734], [8.342, 0.884, 20.645], [5.819, 2.915, 23.868], [9.593, 9.914, 22.482], [1.034, 6.836, 15.544], [3.046, 7.207, 15.378], [1.13, 3.227, 20.144], [4.672, 1.167, 24.29], [7.065, 6.423, 22.29], [5.818, 9.914, 23.871], [2.234, 10.481, 15.738], [9.822, 3.077, 19.13], [6.87, 9.9, 20.222], [0.569, 6.415, 23.864], [9.397, 1.132, 18.951], [1.664, 1.743, 16.774], [5.328, 9.802, 18.904], [3.231, 8.164, 22.759], [5.814, 6.415, 23.871], [0.47, 1.081, 20.239], [3.568, 6.54, 18.94], [8.478, 8.166, 22.773], [3.746, 1.622, 17.1], [7.064, 9.916, 22.286], [1.944, 6.539, 20.131], [4.348, 6.416, 22.471], [9.926, 4.668, 24.293], [8.05, 10.759, 15.911], [1.867, 8.168, 24.237], [0.456, 8.195, 19.798], [9.594, 6.418, 22.478], [9.434, 4.893, 18.181], [1.662, 9.946, 20.257], [9.956, 8.404, 15.162], [3.234, 4.666, 22.756], [4.928, 2.917, 19.113], [6.194, 7.749, 19.898], [1.821, 2.917, 22.273], [5.633, 4.866, 20.316], [1.868, 4.662, 24.23], [6.755, 3.074, 20.001], [3.236, 1.165, 22.757], [8.482, 4.667, 22.771], [9.927, 1.166, 24.291], [9.597, 2.918, 22.479], [0.573, 9.912, 23.863], [2.887, 8.322, 20.664], [8.484, 1.166, 22.768], [1.867, 1.162, 24.227], [6.355, 2.911, 16.025], [6.346, 5.321, 16.564], [1.818, 6.421, 22.278], [9.925, 8.163, 24.295], [7.07, 2.92, 22.284], [10.23, 4.539, 14.305], [5.86, 1.152, 20.458], [5.776, 7.212, 17.002], [9.168, 3.269, 16.445], [8.167, 4.682, 20.648], [2.328, 6.989, 12.286], [1.323, 3.637, 12.443], [6.961, 6.139, 20.372], [8.956, 9.481, 18.459], [6.036, 4.482, 12.352], [1.938, 2.834, 18.454], [4.717, 8.22, 15.67], [4.203, 4.692, 19.122], [8.027, 5.383, 15.505], [3.492, 0.676, 14.284], [7.318, 4.605, 18.181], [3.94, 5.87, 14.41], [10.039, 8.35, 13.23], [7.781, 1.929, 16.515], [4.524, 3.052, 16.24], [2.304, 10.385, 18.352], [0.222, 5.616, 16.869], [5.207, 4.68, 14.904], [9.476, 9.764, 16.303], [4.887, 7.904, 18.553], [4.434, 4.614, 17.267], [4.213, 2.332, 14.534], [2.772, 0.698, 12.632], [0.883, 7.021, 13.439], [5.013, 8.797, 13.045]]}, "run_times": ["melt and quench of 2 cells with the learned potential PET-MAD, 64 runs (174 atoms): 2,351 to 6,699 s each on 4 vCPUs (AMD EPYC, Intel Xeon).", "r²SCAN relaxation, 128 runs (174 atoms): 99 to 1,350 s each on 16 vCPUs (AMD EPYC, Intel Xeon).", "HSE06 single point, 4 runs (174 atoms): 418 to 975 s each on 16 vCPUs (AMD EPYC, Intel Xeon)."]}